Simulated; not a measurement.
{"formula": "Li4Mo5O17", "space_group": "P-1", "property": "effective masses", "method": {"name": "r²SCAN without spin–orbit coupling or phonons, as the bare bands' conductivity masses, averaged over each edge's carriers at 300 K", "program": "The DFT code and BoltzTraP2 26.3.1"}, "notes": ["A carrier's mass is the harmonic mean over directions.", "The distance to the next band is the least at one k-point, among the states within 0.1 eV of the edge.", "A density-of-states mass gives the effective density of states at 300 K, and can lie under the conductivity mass where a band isn't parabolic.", "Values are capped at 50 mₑ. A heavier mass is only rough, and the interpolation's noise can make it far too light.", "Coordinates of k are in the reciprocal axes of the conventional cell.", "The remaining notes are on the crystal's structure and ground state.", "In a wide-gap oxide of Ti, V, Nb, Ta, Mo or W, the gap in r²SCAN is typically 0 to 15% below the measured edge of absorption, by our tests."], "caution": "Some of these results are doubtful; see the notes after them.", "structure": {"cell": {"a": 6.814, "b": 9.474, "c": 10.816, "alpha": 73.41, "beta": 88.6, "gamma": 68.86}, "sites": [["Li", "2i", 0.0252, 0.2274, 0.0475], ["Li", "2i", 0.1932, 0.5969, 0.3121], ["Li", "2i", 0.1996, 0.717, 0.5663], ["Li", "2i", 0.2526, 0.0548, 0.3575], ["Mo", "2i", 0.1491, 0.0591, 0.6638], ["Mo", "2i", 0.2569, 0.4593, 0.8519], ["Mo", "2i", 0.3593, 0.8804, 0.0255], ["Mo", "2i", 0.3878, 0.3053, 0.6093], ["Mo", "2i", 0.4764, 0.2917, 0.2035], ["O", "2i", 0.0425, 0.4139, 0.9029], ["O", "2i", 0.055, -0.0021, 0.2727], ["O", "2i", 0.0871, 0.1185, 0.4959], ["O", "2i", 0.099, 0.2455, 0.6928], ["O", "2i", 0.1368, 0.8402, 0.0619], ["O", "2i", 0.2086, 0.6496, 0.8656], ["O", "2i", 0.2322, 0.4991, 0.6735], ["O", "2i", 0.247, 0.4004, 0.4606], ["O", "2i", 0.2516, 0.2519, 0.2371], ["O", "2i", 0.3082, 0.0715, 0.0352], ["O", "2i", 0.3408, 0.918, 0.8429], ["O", "2i", 0.3418, 0.8282, 0.6508], ["O", "2i", 0.3679, 0.6745, 0.4149], ["O", "2i", 0.4173, 0.4865, 0.2079], ["O", "2i", 0.4462, 0.3367, 0.0119], ["O", "2i", 0.4557, 0.097, 0.6265], ["O", "2i", 0.458, 0.246, 0.8229]], "relaxed_in": "r²SCAN", "starting_structure": "a calculated one from the Materials Project"}, "values": {"electron_mass_mₑ": 48, "electron_masses_by_direction_mₑ": {"at 23° from the normal to the ac plane": 35, "at 9° from c": 48, "at 22° from a": "over 50"}, "electron_density_of_states_mass_mₑ": 14, "effective_density_of_conduction_states_at_300_K_per_cm3": 1.3e+21, "conduction_bottom_at": "zone-boundary point k = (0.5, 0.5, 0.5)", "distance_to_the_next_conduction_band_eV": 0.06, "hole_mass_mₑ": 25, "hole_masses_by_direction_mₑ": {"at 12° from a": 12, "at 13° from c": 47, "at 12° from the normal to the ac plane": "over 50"}, "hole_density_of_states_mass_mₑ": 12, "effective_density_of_valence_states_at_300_K_per_cm3": 1e+21, "valence_top_at": "zone-boundary point k = (0.5, 0.5, 0.5)", "distance_to_the_next_valence_band_eV": 0.0}, "ground_state": {"method": "r²SCAN", "program": "dft", "energy_above_hull_meV_per_atom": 2, "magnetic_order": "none"}, "notes_on_the_results": {"notes": ["Electrons, whose edge lies at the zone-boundary point k = (0.5, 0.5, 0.5): 34.9 mₑ at 23° from the normal to the ac plane, 48.1 at 9° from c and 75 at 22° from a, with a harmonic mean of 47.7. Their density-of-states mass, with all bands and valleys, is 13.8 mₑ. At the edge's own wavevector, the next band lies 0.09 eV higher. Among the states within 0.1 eV of the edge, that vertical distance falls to about 0.06 eV.", "Holes, whose edge lies at the zone-boundary point k = (0.5, 0.5, 0.5): 12.5 mₑ at 12° from a, 47.4 at 13° from c and 58 at 12° from the normal to the ac plane, with a harmonic mean of 25.4. Their density-of-states mass, with all bands and valleys, is 11.8 mₑ. At the edge's own wavevector, the next band lies 0.10 eV lower. Among the states within 0.1 eV of the edge, that vertical distance falls to zero."], "on_the_method": {"known_error": "We have no test on bands as narrow as its electrons' and holes', whose masses depend strongly on the functional, and whose real carriers often hop as small polarons."}}, "run_times": {"this_property": ["r²SCAN single point with band energies, 5 runs (52 atoms, 16 k-points): from 9 s (bands at 1 k-point) to 2.2 min (bands at 320 k-points) on 16 vCPUs (AMD EPYC), summing to 5.9 min.", "BoltzTraP2, band interpolation and Boltzmann transport (52 atoms, 20 bands, 185 irreducible k-points): 5 s on 4 vCPUs (Intel Xeon).", "Together these used 94 vCPU-minutes."]}}